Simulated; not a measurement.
{"formula": "SrCaN2", "space_group": "C2/m", "property": "lattice thermal conductivity", "of": {"temperature_K": 600}, "method": {"name": "the phonons' Boltzmann equation with three-phonon, four-phonon and isotope scattering but none by spins, and wave-like tunnelling between branches, on forces from r²SCAN", "program": "The DFT code, phono3py 4.13 and FourPhonon 1.3, with our own scripts for the force constants", "known_error": "In our tests near 300 K, some in PBEsol, crystals that were too anharmonic for this method or had imaginary modes came out at 0.3 to 4 times the measured value."}, "notes": ["Sr and Ca are ordered here on sites with like surroundings, over which a real sample may mix them at random. The conductivity is the ordered model's. Scattering by disorder is left out, so the disordered alloy's may be several times lower, above all where it mixes unlike masses.", "Wavevectors q are in the reciprocal axes of the conventional cell.", "The remaining notes are on the crystal's structure and ground state.", "r²SCAN can choose the wrong magnetic order, or give one to a crystal that really has none."], "caution": "Some of these results are doubtful; see the notes after them.", "structure": {"cell": {"a": 13.348, "b": 3.723, "c": 6.477, "beta": 99.13}, "sites": [["Sr", "4i", 0.1387, 0, 0.3964], ["Ca", "4i", 0.3334, 0, 0.1266], ["N", "4i", 0.2593, 0, 0.7623], ["N", "4i", 0.4736, 0, 0.4119]], "relaxed_in": "r²SCAN", "starting_structure": "a calculated one, made by putting other elements into a structure from the Materials Project or the Crystallography Open Database and relaxing it with the learned potential PET-OMat"}, "values": {"conductivity_W_per_m_K": null}, "ground_state": {"method": "r²SCAN", "program": "dft", "energy_above_hull_meV_per_atom": 5, "magnetic_order": "antiferromagnetic"}, "notes_on_the_results": {"notes": ["The conductivity isn't settled, since the calculation gives its phonons a mean width of 9.6% of their frequencies, which is too wide for the method, whose limit is 8%. That width may be the method's error, since the crystal has stiff bonds, with phonons up to 1492 cm⁻¹, and where such bonds swing, as in a molecular ion, this method can overstate four-phonon scattering. Without four-phonon scattering, whose calculated rates are unsure once they are so high, the mean width would be 4.0%. The fitted force constants give no imaginary phonon.", "The solution itself came to 2.56 W/(m K), as a mean over directions. That and the figures below may be far off, and count as no values. In our tests, crystals that were too anharmonic mostly came out at 0.4 to 0.9 times their measured conductivities, but CuI at 4 times. The force constants were fitted to the forces in 86 randomly displaced supercells, without the long-range forces of Born charges, which couldn't be calculated.", "By direction, the solution came to 1.84 W/(m K) along a, 3.31 along b and 2.39 along c, and its principal values are 1.71, 2.65 and 3.31. The lowest lies 23° from a.", "The forces are those of the antiferromagnetic state that was calculated, at 0 K. Its spins then have less symmetry than the crystal, so the fit averages the force constants over their domains, and misses the harmonic forces by 1.4%. Heat that the spins carry is left out, and so is their scattering of phonons. That scattering would lower the lattice's part, above all where the spins are disordered. In our test at 300 K, MnF₂, MnO and MnTe, and NiO and Fe₂O₃ with a U, came out at 0.7 to 1.4 times their measured conductivities, but Cr₂O₃ at 3.4 times.", "The heat capacity is 1.97 MJ/(m³ K). In displacements as large as classical thermal motion's, the cubic forces are 27% of the harmonic ones. The strongest bonds set that figure, which says little of a loosely held atom. Over all the modes, most of which carry little heat, the phonons' widths are on average 9.6% of their frequencies, and would be 4.0% without four-phonon scattering. Four-phonon collisions make 10% of the scattering of those that carry the heat.", "Half of the heat is carried by phonons below 66 cm⁻¹, and nine tenths below 202, in a spectrum that reaches 1492 and whose widest gap runs from 460 to 1440. Half is carried by free paths of over 11 nm, in modes that hold 1.7% of the heat capacity. Half is carried by phonons that are faster than 2.8 km/s, and half by those that live longer than 4.0 ps. These medians follow whichever modes still carry the heat, so more scattering can raise them.", "By frequency, in steps of 50 cm⁻¹ from zero, the shares of the heat are 36, 35, 11, 7, 3, 2 and 1%, with 4% above 350. By branch, counted from the lowest at each wavevector, the first 6 carry 25, 25, 25, 2, 2 and 2%, and the other 18 together 18%.", "These are the 8 modes with the largest shares of the heat on this mesh of 1,350 wavevectors, each with its number of equivalent wavevectors, its frequency, speed and lifetime, and their joint share: branch 3 at q = (1/5, 0, 0), ×2, 28 cm⁻¹, 5.6 km/s, 29 ps, 2.5%; branch 3 at q = (0, 1/15, 0), ×2, 34 cm⁻¹, 5.5 km/s, 22 ps, 2.4%; branch 3 at q = (0, 0, 1/9), ×2, 34 cm⁻¹, 5.8 km/s, 14 ps, 1.6%; branch 2 at q = (1/5, 1/15, 0), ×4, 28 cm⁻¹, 3.6 km/s, 22 ps, 1.6%; branch 3 at q = (0, 1/15, 1/9), ×4, 47 cm⁻¹, 5.3 km/s, 9.7 ps, 1.5%; branch 3 at q = (1/5, 0, −1/9), ×2, 34 cm⁻¹, 4.8 km/s, 20 ps, 1.4%; branch 2 at q = (0, 0, 1/9), ×2, 19 cm⁻¹, 3.3 km/s, 36 ps, 1.3%; branch 3 at q = (1/5, 1/15, 0), ×4, 41 cm⁻¹, 5.1 km/s, 8.0 ps, 1.1%. The modes nearest Γ also stand for the longer waves that the mesh misses, so their shares, and those of the lowest frequencies, depend on the mesh.", "It would be the same with one isotope of each element, and 1% lower by relaxation times, which treat every collision as resisting the flow. Tunnelling between modes gives 12% of it, or 0.30 W/(m K), which is left out of the shares of the heat above. Our own correction for the longest sound waves, which phono3py's mesh samples poorly, gives 8% of the conductivity. In grains of 100 nm, whose walls scatter every phonon, it is 2.13 W/(m K), or 83% as much. That includes 0.30 W/(m K) of tunnelling, which was calculated again with the walls' scattering added to the modes' widths. Of the heat in those grains, tunnelling aside, half is carried below 75 cm⁻¹ and nine tenths below 228, and the lowest three branches carry 69%. With tunnelling, the conductivity within such a grain is 1.45 W/(m K) along a, 2.89 along b and 1.95 along c. Tunnelling isn't calculated again for the mean value with one isotope of each element, but is held at 0.30 W/(m K). No value is given without four-phonon scattering, since it came out over three times as high or unphysical, as can happen where a mode has almost no three-phonon decay on the mesh.", "By the fitted force constants, the lowest optical mode at Γ is 115 cm⁻¹, moving the atoms mostly along b, with 99% of its kinetic energy on Sr; and the lowest mode of the waves that double the cell, at q = (0, 0, 1/2), is 52 cm⁻¹, moving the atoms mostly along a, with 74% of its kinetic energy on Sr, 15% on N and 11% on Ca. A mode can be low because its atoms are heavy, so these shares needn't show which atom is held most loosely.", "At 600 K its phonons are strongly damped. Heat then also shifts their frequencies, which is left out, and can change the value by a third or more. The widths and the four-phonon share may be too high, and the conductivity too low, since the crystal has stiff bonds, with phonons up to 1492 cm⁻¹, and where such bonds swing, as in a molecular ion, this method can overstate four-phonon scattering.", "A separate calculation of its harmonic spectrum, by frozen waves, found no imaginary mode at its own wavevectors.", "The remaining notes are on the crystal's structure and ground state.", "Where a spin is spread over several atoms, as here, the gap in r²SCAN was typically about half of HSE06's in our tests."]}, "run_times": {"this_property": ["Drawing of randomly displaced supercells: 2 s on 4 vCPUs (Intel Xeon).", "r²SCAN single point, 90 runs (spin-polarised): from 16 s (64 atoms, 6 k-points) to 63 s (80 atoms, 2×2×2 k-mesh) on 16 vCPUs (AMD EPYC), summing to 49 min.", "PBEsol single point (16 atoms, 36 k-points, spin-polarised): 16 s on 4 vCPUs (AMD EPYC).", "PBEsol single point (16 atoms, 150 k-points, spin-polarised): 19 s on 16 vCPUs (AMD EPYC).", "PBEsol relaxation (16 atoms, 64 k-points, spin-polarised, 6 steps): 14 s on 16 vCPUs (AMD EPYC).", "PBEsol single point with band energies, 3 runs (16 atoms, 150 k-points, spin-polarised): from 17 s (bands at 44 k-points) to 26 s (bands at 240 k-points) on 16 vCPUs (AMD EPYC), summing to 65 s.", "phono3py and FourPhonon, phonon Boltzmann transport with three-phonon scattering and randomly sampled four-phonon processes, after a fit of force constants to given forces (8 atoms, 1,350 three-phonon q-points): 5.8 min on 16 vCPUs (AMD EPYC).", "Together these used 15 vCPU-hours."]}}